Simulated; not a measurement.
{"formula": "SrHg2", "space_group": "P6/mmm", "property": "orbital make-up of the electronic states", "method": {"name": "r²SCAN, with Löwdin's projections of the states", "program": "our DFT code", "known_error": "In our tests on 61 crystals, our DFT code and VASP agreed within 0.05 eV on a centre and 1 point on a share nine times in ten, but another choice of orbitals often changes a share by 10 to 60% of itself, and typically moves a centre by 0.1 eV, or by 0.3 for an early metal's d and 0.7 for a metal's p."}, "notes": ["Our DFT code projects the states on free atoms' orbitals, made orthogonal by Löwdin's method, and our own script averages over energy, so counts and shares are approximate.", "A shell's centre is the mean energy of the middle 80% of its filled states, over all its element's atoms, and its marks are the means around their 10% and 90% points. Its count includes its share of the bonds, so a formally empty shell has one too.", "Energies are from the Fermi level, and states are counted down to −17 eV. A shell may have gaps between its marks, so its centre is a mean and needn't be a level. Weight in a distant band can pull a mark far out, and the centre too.", "Densities of states are of both spins, and are converged to about 5%, except beside narrow peaks and in dips. Those at the Fermi level are averaged over about 0.1 eV, so beside a steep edge they take in its tail.", "The empty d shell of Sr is projected on for the shares, and not for the counts.", "The d shell of Sr is wide enough to take in part of the neighbours' states, so its weight at the Fermi level can be too high.", "These states are calculated without spin–orbit coupling, which would split Hg 5d."], "caution": "Some of these results are doubtful; see the notes after them.", "values": {"filled_shells": {"Hg 5d": {"electrons_per_atom": 10.0, "centre_eV": -7.57, "lower_mark_eV": -8.3, "upper_mark_eV": -6.8}}, "states_at_the_fermi_level_per_eV_per_atom": 0.54, "mean_states_per_eV_per_atom_in_ranges_from_the_fermi_level": {"−1.5 to 0 eV": 0.45, "−0.3 to 0 eV": 0.61, "0 to 0.3 eV": 0.53, "0 to 1.5 eV": 0.45}, "shares_at_the_fermi_level_percent": {"Sr 4d": 45, "Hg 5d": 1, "the rest": 54}, "states_at_the_fermi_level_per_eV_per_atom_of_its_element": {"Sr 4d": 0.74, "Hg 5d": 0.009}}, "structure": {"cell": {"a": 5.035, "c": 3.911}, "sites": [["Sr", "1a", 0, 0, 0], ["Hg", "2d", "1/3", "2/3", 0.5]], "relaxed_in": "r²SCAN", "starting_structure": "a calculated one from the Materials Project"}, "ground_state": {"method": "r²SCAN", "program": "our DFT code", "energy_above_hull_meV_per_atom": 0, "magnetic_order": "none"}, "notes_on_the_results": {"notes": ["Within 1.5 eV of the Fermi level the density of states, per eV and atom and averaged over about 0.1 eV, is highest (0.65) at −0.45 eV. Within 1.5 eV of the Fermi level it is lowest (0.21) at the lower end of that range.", "The rest of the states lies in shells that aren't named, such as most elements' outer s, or in no orbital, as between the atoms. At the Fermi level it is so large that the named shells are a poor description. Most metals' empty p shells aren't projected on, so their neighbours' counts and shares take in part of that weight."]}, "run_times": {"this_property": ["Our DFT code, r²SCAN single point with density of states, 2 runs (3 atoms, 576 k-points, 3,825-point k-mesh for the density of states): 13 s each on 4 vCPUs (AMD EPYC).", "Of these, the runs added for the analysis of the shells (methods run: r²SCAN) used 52 vCPU-seconds.", "Of these, the runs added for the analysis of the Fermi level (methods run: r²SCAN) used 52 vCPU-seconds.", "A calculation may also rest on runs that weren't added for it."]}}